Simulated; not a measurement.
{"material": "amorphous SiO₂/largely crystalline HfO₂ with an oxide layer of 50% Gd and 50% Sm", "family": "dipole layers between amorphous silica and largely crystalline hafnia", "design": {"dopant": "Sm", "codopant": "Gd", "share": 50}, "added_cations_1e14_per_cm2": {"Gd": 3.63, "Sm": 3.63}, "method": "Learned potentials made this structure. NEP89 quenched the two films, and PET-MAD relaxed them, and then, with every mass set to 25 u, melted the middle of the stack at 5000 K, held it at 3200 K for 4.5 ps, cooled it to 1400 K in 9 ps and then to 100 K, and relaxed it. r²SCAN in VASP at 420 eV (PAW, Γ point, dipole correction) then relaxed it for up to 12 steps, towards 0.12 eV/Å. Atoms tagged 0 stayed where the potentials put them, and those tagged 2 moved as one body. A threshold shift is the vacuum step of a blank, which is the same stack with a layer of HfO₂, less this stack's. The learned potential is poor for open 4f shells, so it melted Y in place of Gd, and only the DFT relaxation tells the two apart. There Gd is trivalent, with its 4f electrons held in the core, so their levels are left out of the gap. The learned potential is poor for open 4f shells, so it melted Y in place of Sm, and only the DFT relaxation tells the two apart. There Sm is trivalent, with its 4f electrons held in the core, so their levels are left out of the gap. Our DFT code has no PAW file of Eu, Gd or Yb with 4f in the core, so VASP calculated these cells. The undoped ones are our DFT code's.", "check_against_measurements": "This method missed its check: for six elements, differences between mean shifts were 0.32 V off, where 0.25 was allowed and predicting no change gives 0.44. That supports a large change's direction, and not its size. The other quantities are unchecked. Measured with Gd alone, in other stacks: about −0.35 V from a cap of unknown dose, though +0.11 V without the gate's silicon overlayer (Caraveo-Frescas et al., Applied Physics Letters, 2012). No measured shift was compared for Sm.", "limits": "There is no silicon channel, gate metal or fixed charge, and the layer was put at the interface by hand. The potentials have no explicit long-range electrostatics. PET-MAD's energies favour large dipoles more than r²SCAN's do, so it probably exaggerates differences between layers. The slab's free faces can set its gap. The melt's height is fixed by an assumed volume for each oxide, which the added thickness mostly repeats.", "note": "This is one small glass. Its step scatters from glass to glass by 0.6 to 1.2 V, depending on the layer, so only the mean of many is a prediction. A state's shares are of its weight inside VASP's PAW spheres, and another division would give other shares.", "caution": "Some of these results are doubtful; see the notes after them.", "zero_of_the_shifts": "The blank only adds HfO₂ to HfO₂, which should shift nothing, yet its vacuum step lies 0.26 ± 0.05 V from that of the stack with no layer, for an unknown cause. So the zero of these shifts is unsure by about that much, and those from the blank were mostly more negative than the measured ones.", "threshold_shift_of_all_cells_V": {"mean": -0.564, "standard_error": 0.083, "cells": 127, "mean_from_the_stack_with_no_layer": -0.296}, "r2SCAN": {"vacuum_step_hafnia_less_silica_eV": -0.979, "slab_gap_eV": 4.266, "highest_filled_state_shares": {"O": 0.95, "Si": 0.0, "Hf": 0.05, "Sm": 0.0, "Gd": 0.0}, "lowest_empty_state_shares": {"O": 0.19, "Si": 0.01, "Hf": 0.57, "Sm": 0.05, "Gd": 0.18}, "threshold_shift_V": -0.812, "largest_force_left_eV_per_angstrom": 0.276, "dopants": {"Gd": {"effective_coordination_number": 5.14, "oxygen_bond_angstrom": 2.29, "share_of_its_oxygens_on_Si": 0.33, "share_of_its_oxygens_on_Hf": 0.72}, "Sm": {"effective_coordination_number": 4.81, "oxygen_bond_angstrom": 2.284, "share_of_its_oxygens_on_Si": 0.37, "share_of_its_oxygens_on_Hf": 0.58}}, "Si_O_Si_bridges": 43, "oxygens_on_one_Si": 10, "O_O_bonds": 0}, "structure_from_the_learned_potentials": {"cell_angstrom": [10.5, 10.5, 29.0], "elements": "O O Si O Si O Si O O O O Si O Si O O Si O O O O O O Si O O O O Si O O O Si Si Si O O Si O O Si O Si O O Si Si O O Si O Si Si O Si Si O O O O O O O O O O O Si O O Si Si Hf O O Hf O Hf Hf O O O O O O Hf O Hf O O O O O Hf Hf O Hf Hf O O Hf Hf O O Hf Hf Hf O O Hf O Hf O O O O O O Hf Hf O O O Hf O Hf O O O O O O O O O O O O Hf O O O Hf Hf O Sm O Gd O O O O Sm Sm O Gd Gd O Gd Sm O O O O", "tags": "11100011000100101010111111001111011110100100110001010000101110011011010122222211221222221121222212211121121121211122221212121121112111112112112111111111111111111111", "positions_angstrom": [[7.277, 2.782, 10.342], [3.016, 5.368, 9.959], [1.555, 5.892, 10.455], [10.055, 2.446, 8.9], [4.059, 4.326, 5.95], [10.076, 6.903, 7.742], [1.278, 5.792, 13.637], [9.107, 2.33, 12.382], [9.13, 8.247, 5.864], [6.52, 6.773, 7.705], [8.006, 0.011, 5.796], [4.536, 9.033, 10.523], [5.602, 4.932, 5.884], [1.937, 6.441, 5.642], [1.345, 7.293, 9.67], [5.473, 0.71, 6.533], [7.01, 5.593, 11.878], [7.048, 4.171, 7.937], [8.242, 6.677, 11.93], [9.766, 10.467, 7.648], [9.244, 0.353, 10.119], [5.536, 7.926, 9.834], [3.732, 9.624, 9.233], [2.828, 0.457, 9.217], [4.895, 3.558, 9.362], [10.122, 8.578, 11.033], [3.003, 5.303, 5.104], [2.064, 6.485, 7.268], [0.116, 10.118, 10.642], [7.157, 4.096, 12.582], [2.113, 3.177, 9.018], [5.754, 6.162, 12.745], [3.913, 1.186, 6.377], [8.576, 8.097, 11.176], [6.479, 3.914, 9.455], [5.597, 10.191, 11.021], [1.506, 6.135, 12.04], [9.46, 9.825, 6.158], [6.677, 5.291, 10.318], [7.665, 1.368, 7.99], [1.809, 9.397, 5.9], [8.124, 7.906, 9.641], [6.841, 5.403, 6.882], [6.835, 9.361, 7.909], [0.733, 0.051, 12.045], [0.697, 3.227, 9.796], [6.793, 7.977, 8.764], [0.389, 10.054, 5.375], [3.007, 0.001, 5.667], [6.573, 10.239, 12.287], [3.948, 2.685, 5.658], [3.431, 4.145, 8.969], [1.074, 7.456, 8.103], [0.328, 6.162, 5.338], [9.141, 1.09, 8.665], [9.542, 6.713, 6.216], [0.761, 2.174, 15.654], [3.537, 4.511, 7.431], [6.712, 1.377, 12.593], [7.85, 9.285, 12.03], [0.38, 4.81, 10.03], [3.166, 1.264, 7.822], [1.465, 8.93, 7.463], [1.208, 2.689, 11.311], [3.56, 8.712, 11.764], [2.218, 7.992, 5.138], [1.271, 0.025, 9.543], [7.625, 2.635, 11.951], [8.254, 5.712, 6.102], [3.328, 1.327, 10.503], [6.946, 0.243, 7.039], [2.818, 2.299, 11.68], [9.848, 8.875, 23.458], [2.845, 2.378, 21.889], [8.094, 4.782, 23.885], [8.097, 0.968, 22.37], [9.843, 2.38, 21.886], [4.596, 0.968, 22.373], [4.753, 5.215, 18.769], [8.234, 0.942, 20.284], [2.845, 7.626, 21.873], [1.096, 10.02, 23.89], [0.69, 8.757, 19.743], [8.1, 10.024, 23.891], [9.847, 5.099, 22.07], [6.347, 8.877, 23.462], [6.345, 10.353, 22.081], [1.098, 6.214, 22.353], [0.432, 10.261, 14.592], [10.277, 0.353, 17.727], [4.593, 10.024, 23.896], [1.692, 5.275, 16.526], [9.852, 7.626, 21.87], [2.847, 3.631, 23.471], [6.346, 3.635, 23.466], [8.094, 2.338, 23.842], [2.666, 2.002, 19.486], [9.845, 3.632, 23.468], [9.848, 10.353, 22.074], [6.176, 6.537, 18.233], [4.355, 4.732, 13.456], [1.324, 5.077, 18.518], [4.598, 2.336, 23.846], [1.666, 8.602, 16.745], [6.542, 7.826, 19.634], [1.096, 0.967, 22.368], [6.501, 1.815, 19.655], [1.125, 6.264, 20.216], [1.096, 7.578, 23.829], [9.913, 10.374, 19.61], [1.097, 4.776, 23.886], [9.751, 7.206, 19.712], [4.787, 3.234, 14.653], [4.58, 6.778, 20.249], [6.346, 5.1, 22.065], [8.099, 7.584, 23.824], [6.342, 2.379, 21.886], [2.848, 5.096, 22.072], [2.627, 7.92, 19.802], [8.097, 6.217, 22.351], [2.992, 4.0, 19.307], [4.598, 4.78, 23.887], [8.556, 8.785, 19.367], [2.846, 8.875, 23.461], [1.077, 0.995, 20.23], [1.342, 0.021, 16.307], [1.092, 2.333, 23.843], [5.983, 3.65, 19.067], [10.327, 5.365, 14.085], [8.278, 3.873, 16.174], [6.348, 7.629, 21.872], [7.497, 1.86, 17.932], [0.67, 3.236, 18.412], [3.807, 3.55, 11.899], [4.543, 1.315, 20.038], [2.955, 6.579, 18.272], [4.6, 7.583, 23.824], [3.301, 9.505, 19.004], [4.529, 10.044, 17.504], [2.846, 10.351, 22.077], [8.014, 6.418, 20.275], [5.99, 9.587, 18.752], [4.597, 6.215, 22.351], [2.836, 7.096, 16.211], [4.198, 6.229, 14.84], [6.242, 3.166, 16.655], [2.705, 1.531, 13.115], [4.657, 1.002, 14.299], [10.046, 6.093, 18.063], [7.677, 7.053, 15.335], [3.063, 10.297, 15.11], [4.408, 4.396, 17.0], [9.206, 5.81, 15.886], [5.875, 7.664, 14.66], [2.79, 1.318, 17.562], [2.025, 9.248, 13.301], [9.565, 2.427, 17.214], [1.753, 7.212, 14.347], [2.643, 3.388, 16.005], [0.334, 1.711, 13.455], [2.345, 4.557, 13.96], [4.521, 8.367, 16.405], [5.328, 1.077, 16.365], [5.862, 9.726, 13.654]]}, "structure_after_r2SCAN": {"cell_angstrom": [10.5, 10.5, 29.0], "elements": "O O Si O Si O Si O O O O Si O Si O O Si O O O O O O Si O O O O Si O O O Si Si Si O O Si O O Si O Si O O Si Si O O Si O Si Si O Si Si O O O O O O O O O O O Si O O Si Si Hf O O Hf O Hf Hf O O O O O O Hf O Hf O O O O O Hf Hf O Hf Hf O O Hf Hf O O Hf Hf Hf O O Hf O Hf O O O O O O Hf Hf O O O Hf O Hf O O O O O O O O O O O O Hf O O O Hf Hf O Sm O Gd O O O O Sm Sm O Gd Gd O Gd Sm O O O O", "tags": "11100011000100101010111111001111011110100100110001010000101110011011010122222211221222221121222212211121121121211122221212121121112111112112112111111111111111111111", "positions_angstrom": [[7.268, 2.786, 10.29], [3.024, 5.368, 9.94], [1.572, 5.898, 10.445], [10.055, 2.446, 8.9], [4.059, 4.326, 5.95], [10.076, 6.903, 7.742], [1.322, 5.73, 13.599], [9.205, 2.437, 12.193], [9.13, 8.247, 5.864], [6.52, 6.773, 7.705], [8.006, 0.011, 5.796], [4.558, 9.06, 10.539], [5.602, 4.932, 5.884], [1.937, 6.441, 5.642], [1.352, 7.3, 9.666], [5.473, 0.71, 6.533], [7.056, 5.603, 11.847], [7.048, 4.171, 7.937], [8.311, 6.661, 11.883], [9.766, 10.467, 7.648], [9.235, 0.351, 10.117], [5.553, 7.946, 9.85], [3.732, 9.633, 9.253], [2.838, 0.472, 9.228], [4.889, 3.55, 9.345], [10.16, 8.605, 11.034], [3.003, 5.303, 5.104], [2.064, 6.485, 7.268], [0.12, 10.168, 10.68], [7.201, 4.107, 12.541], [2.097, 3.188, 8.982], [5.814, 6.189, 12.712], [3.913, 1.186, 6.377], [8.621, 8.091, 11.138], [6.464, 3.924, 9.44], [5.631, 10.227, 11.002], [1.593, 6.148, 12.031], [9.46, 9.825, 6.158], [6.68, 5.302, 10.296], [7.665, 1.368, 7.99], [1.809, 9.397, 5.9], [8.15, 7.907, 9.61], [6.841, 5.403, 6.882], [6.835, 9.361, 7.909], [0.695, 0.115, 12.097], [0.696, 3.242, 9.789], [6.793, 7.977, 8.764], [0.389, 10.054, 5.375], [3.007, 0.001, 5.667], [6.64, 10.273, 12.241], [3.948, 2.685, 5.658], [3.426, 4.137, 8.961], [1.074, 7.456, 8.103], [0.328, 6.162, 5.338], [9.141, 1.09, 8.665], [9.542, 6.713, 6.216], [0.904, 2.242, 15.802], [3.537, 4.511, 7.431], [6.847, 1.396, 12.54], [7.87, 9.258, 11.997], [0.385, 4.828, 10.03], [3.166, 1.264, 7.822], [1.465, 8.93, 7.463], [1.273, 2.744, 11.294], [3.595, 8.758, 11.798], [2.218, 7.992, 5.138], [1.279, 0.064, 9.578], [7.691, 2.672, 11.871], [8.254, 5.712, 6.102], [3.364, 1.361, 10.489], [6.946, 0.243, 7.039], [2.869, 2.339, 11.665], [9.986, 9.002, 23.427], [2.982, 2.505, 21.858], [8.231, 4.909, 23.854], [8.234, 1.095, 22.339], [9.98, 2.507, 21.855], [4.733, 1.095, 22.342], [4.946, 5.345, 18.744], [8.371, 1.045, 20.259], [2.982, 7.753, 21.842], [1.234, 10.147, 23.859], [0.83, 8.827, 19.721], [8.237, 10.151, 23.86], [9.984, 5.225, 22.039], [6.484, 9.004, 23.431], [6.482, 10.48, 22.05], [1.235, 6.34, 22.322], [0.463, 10.384, 14.669], [10.412, 0.435, 17.791], [4.73, 10.15, 23.864], [1.803, 5.32, 16.548], [9.989, 7.753, 21.839], [2.984, 3.758, 23.44], [6.483, 3.761, 23.435], [8.232, 2.465, 23.811], [2.768, 2.155, 19.504], [9.982, 3.759, 23.437], [9.985, 10.479, 22.043], [6.337, 6.697, 18.214], [4.392, 4.805, 13.411], [1.538, 5.174, 18.56], [4.735, 2.463, 23.815], [1.701, 8.655, 16.677], [6.707, 7.958, 19.618], [1.234, 1.094, 22.337], [6.624, 1.93, 19.639], [1.288, 6.367, 20.22], [1.234, 7.704, 23.798], [10.056, 10.431, 19.656], [1.234, 4.903, 23.855], [9.899, 7.278, 19.706], [4.859, 3.344, 14.619], [4.718, 6.886, 20.221], [6.484, 5.226, 22.034], [8.236, 7.711, 23.793], [6.479, 2.506, 21.855], [2.986, 5.223, 22.041], [2.77, 8.007, 19.791], [8.234, 6.344, 22.32], [3.243, 4.14, 19.3], [4.735, 4.907, 23.856], [8.701, 8.86, 19.348], [2.983, 9.002, 23.43], [1.215, 1.076, 20.23], [1.423, 0.122, 16.346], [1.229, 2.46, 23.812], [6.135, 3.775, 19.028], [10.399, 5.116, 13.928], [8.549, 3.941, 16.179], [6.486, 7.756, 21.841], [7.62, 1.949, 17.929], [1.008, 3.279, 18.549], [3.875, 3.581, 11.883], [4.676, 1.446, 20.022], [3.075, 6.683, 18.25], [4.737, 7.71, 23.793], [3.425, 9.573, 18.978], [4.628, 10.157, 17.509], [2.984, 10.478, 22.046], [8.152, 6.529, 20.263], [6.117, 9.709, 18.725], [4.734, 6.342, 22.32], [2.898, 7.169, 16.201], [4.159, 6.346, 14.74], [6.433, 3.299, 16.582], [2.738, 1.583, 13.101], [4.72, 1.075, 14.245], [10.219, 6.082, 18.14], [7.823, 7.022, 15.263], [3.111, 10.408, 15.135], [4.581, 4.636, 16.951], [9.502, 5.914, 15.838], [5.971, 7.734, 14.662], [2.964, 1.375, 17.616], [1.996, 9.294, 13.364], [9.753, 2.562, 17.389], [1.622, 7.155, 14.395], [2.837, 3.43, 16.058], [0.37, 1.931, 13.518], [2.422, 4.54, 13.951], [4.559, 8.461, 16.421], [5.428, 1.157, 16.315], [5.949, 9.81, 13.634]]}, "notes_on_the_results": {"known_limit": "Where our DFT code holds a lanthanide's 4f shell in the core, it uses pslibrary's PAW files with an added f projector. That projector was set by agreement with VASP, so a repeat in VASP isn't wholly independent. "}, "run_times": ["melt and quench of 2 cells with the learned potential PET-MAD, 64 runs (164 atoms): 3,923 to 6,856 s each on 4 vCPUs (AMD EPYC).", "r²SCAN relaxation in VASP, 127 runs (164 atoms): 1,276 to 7,498 s each on 16 vCPUs (AMD EPYC, Intel Xeon).", "HSE06 single point in VASP, 4 runs (164 atoms): 1,474 to 2,266 s each on 16 vCPUs (AMD EPYC)."]}